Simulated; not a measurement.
{"formula": "TiSnO4", "space_group": "Cmmm", "property": "shifts of the vibrations at Γ with pressure", "method": {"name": "harmonic modes at Γ, from force constants by perturbation theory in r²SCAN, in cells with 2% less and more volume, with the shape and atoms relaxed", "program": "The DFT code, with our own scripts for the modes and their slopes", "known_error": "In our tests on 14 insulators without moments, half of 62 measured slopes, all under 10 cm⁻¹ per GPa, were met within 0.4, and nine in ten within 1.1."}, "notes": ["A Grüneisen parameter is −d ln ν/d ln V, and a slope is that times the frequency over the bulk modulus, both at zero pressure and 0 K.", "A line whose frequency is imaginary or zero is given no shift.", "In our tests, two codes' Grüneisen parameters differed by up to 0.15 for lines above 170 cm⁻¹, and mostly by up to 0.4 for those from 90 to 150, and none under 90 was compared. For a line near 90 cm⁻¹ that pressure softens fast, they were −5.9 and −4.4.", "Polar modes are taken at their transverse frequencies.", "A negative frequency is an imaginary one.", "The values leave out spin–orbit coupling.", "The remaining notes are on the crystal's structure and ground state.", "The gap in r²SCAN is typically 20 to 30% too narrow, by our tests."], "caution": "Some of these results are doubtful; see the notes after them.", "values": {"highest_mode_slope_cm-1_per_GPa": null, "highest_mode_gruneisen_parameter": null, "least_gruneisen_parameter_of_modes_from_50_cm-1": null, "modes": [{"frequency_cm-1": -105, "symmetry": "B1u", "allowed_in": "infrared", "gruneisen_parameter": null, "slope_cm-1_per_GPa": null, "kinetic_energy_and_motion": "Ti 78%; stretches Ti–O"}, {"frequency_cm-1": 134, "symmetry": "B1g", "allowed_in": "Raman", "gruneisen_parameter": null, "slope_cm-1_per_GPa": null, "kinetic_energy_and_motion": "O 100%"}, {"frequency_cm-1": 245, "symmetry": "B2u", "allowed_in": "infrared", "gruneisen_parameter": null, "slope_cm-1_per_GPa": null, "kinetic_energy_and_motion": "O 75%, Sn 24%"}, {"frequency_cm-1": 253, "symmetry": "B1u", "allowed_in": "infrared", "gruneisen_parameter": null, "slope_cm-1_per_GPa": null, "kinetic_energy_and_motion": "O 70%, Sn 28%"}, {"frequency_cm-1": 258, "symmetry": "B3u", "allowed_in": "infrared", "gruneisen_parameter": null, "slope_cm-1_per_GPa": null, "kinetic_energy_and_motion": "O 76%, Sn 21%"}, {"frequency_cm-1": 346, "symmetry": "B2u", "allowed_in": "infrared", "gruneisen_parameter": null, "slope_cm-1_per_GPa": null, "kinetic_energy_and_motion": "Ti 60%, Sn 24%, O 15%"}, {"frequency_cm-1": 355, "symmetry": "B3u", "allowed_in": "infrared", "gruneisen_parameter": null, "slope_cm-1_per_GPa": null, "kinetic_energy_and_motion": "Ti 76%, Sn 20%; stretches Ti–O"}, {"frequency_cm-1": 409, "symmetry": "B3g", "allowed_in": "Raman", "gruneisen_parameter": null, "slope_cm-1_per_GPa": null, "kinetic_energy_and_motion": "O 100%; stretches Ti–O"}, {"frequency_cm-1": 412, "symmetry": "B1g", "allowed_in": "Raman", "gruneisen_parameter": null, "slope_cm-1_per_GPa": null, "kinetic_energy_and_motion": "O 100%"}, {"frequency_cm-1": 490, "symmetry": "B2g", "allowed_in": "Raman", "gruneisen_parameter": null, "slope_cm-1_per_GPa": null, "kinetic_energy_and_motion": "O 100%; stretches Sn–O"}, {"frequency_cm-1": 533, "symmetry": "B3u", "allowed_in": "infrared", "gruneisen_parameter": null, "slope_cm-1_per_GPa": null, "kinetic_energy_and_motion": "O 92%; stretches Sn–O and Ti–O"}, {"frequency_cm-1": 537, "symmetry": "B2u", "allowed_in": "infrared", "gruneisen_parameter": null, "slope_cm-1_per_GPa": null, "kinetic_energy_and_motion": "O 82%, Ti 18%; stretches Ti–O and Sn–O"}, {"frequency_cm-1": 547, "symmetry": "B1u", "allowed_in": "infrared", "gruneisen_parameter": null, "slope_cm-1_per_GPa": null, "kinetic_energy_and_motion": "O 89%; stretches Sn–O"}, {"frequency_cm-1": 610, "symmetry": "Ag", "allowed_in": "Raman", "gruneisen_parameter": null, "slope_cm-1_per_GPa": null, "kinetic_energy_and_motion": "O 100%; stretches Sn–O and Ti–O"}, {"frequency_cm-1": 785, "symmetry": "Ag", "allowed_in": "Raman", "gruneisen_parameter": null, "slope_cm-1_per_GPa": null, "kinetic_energy_and_motion": "O 100%; stretches Sn–O and Ti–O"}], "bulk_modulus_GPa": 217, "percent_change_of_axes_for_1_percent_of_volume": {"a": 0.38, "b": 0.42, "c": 0.2}}, "structure": {"cell": {"a": 6.619, "b": 6.643, "c": 3.071}, "sites": [["Ti", "2a", 0, 0, 0], ["Sn", "2c", 0.5, 0, 0.5], ["O", "4g", 0.2969, 0, 0], ["O", "4j", 0, 0.1871, 0.5]], "relaxed_in": "r²SCAN", "starting_structure": "a calculated one from the Materials Project"}, "ground_state": {"method": "r²SCAN", "program": "dft", "energy_above_hull_meV_per_atom": 25, "magnetic_order": "none"}, "notes_on_the_results": {"notes": ["An imaginary frequency means that in r²SCAN the crystal would distort along that vibration. Moving the atoms along the vibration at 105i cm⁻¹ would lower the space group to Cmm2.", "No shift counts as a value, since the structure is unstable as calculated.", "Its harmonic spectrum, by frozen waves, has a mode of 104i cm⁻¹ at Γ, so the crystal may distort at 0 K, and all of this is for the undistorted structure."]}, "run_times": {"this_property": ["r²SCAN relaxation in a fixed cell, 6 runs (6 atoms, 512 k-points): from 6 s (1 step) to 11 s (4 steps) on 4 vCPUs (AMD EPYC), summing to 55 s.", "r²SCAN DFPT Γ-point phonons with their ground state, 3 runs (6 atoms, 192 k-points): 10 to 12 s each on 16 vCPUs (AMD EPYC), summing to 33 s.", "Together these used 12 vCPU-minutes."]}}